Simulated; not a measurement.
{"formula": "KInSe2", "space_group": "C2/c", "property": "band gap", "method": {"name": "HSE06, without phonons or spin–orbit coupling, but for the values that name the coupling", "program": "dft", "known_error": "In our tests on 150 semiconductors to which it gave 1 to 4 eV, HSE06 missed the measured gap by 0.3 eV on average, and was up to about 1 eV too narrow in ionic ones."}, "notes": ["In our tests on 16 gaps under 4 eV, HSE06 with the coupling was 0.2 eV narrower than measured on average, and it can be 1 eV narrower in an ionic crystal.", "The remaining notes are on the crystal's structure and ground state.", "A real form can lie above another if it is made at high pressure or temperature. DFT can also misrank two forms, as r²SCAN puts rutile above anatase, and hcp Co above bcc."], "caution": "The crystal's structure or ground state is in some doubt; see the notes after the results.", "values": {"band_gap_eV": 2.53, "gap_type": "direct", "valence_top_at": "Γ", "conduction_bottom_at": "Γ", "least_direct_gap_eV": 2.53, "band_gap_with_spin_orbit_eV": 2.44}, "measured": ["The measured optical gap is 2.71 eV, at an unstated temperature, from a Tauc plot of absorption, on a film, taken here to be of the form with space group C2/c (quoted by Muzzillo and Anderson, arXiv:1704.01593, 2017).", "A measured optical gap includes the effect of vibrations, which usually narrow it, by as much as 1 eV in the widest gaps. The exciton's binding lowers it too, and only some calculations include that. It can lie above a calculated one where the gap is indirect or forbidden, or where it is read from a Tauc plot, which depends on the kind of transition that is assumed.", "Measured on KInSe2 (C2/c): band gap 2.71 eV (film, UV/visible spectroscopy)."], "structure": {"cell": {"a": 11.438, "b": 11.441, "c": 15.463, "beta": 98.7}, "sites": [["K", "8f", 0.0174, 0.1684, 0.3853], ["K", "8f", 0.232, 0.416, 0.1218], ["In", "8f", 0.1019, 0.1977, 0.6515], ["In", "8f", 0.146, 0.4461, 0.8425], ["Se", "4e", 0, 0.4131, 0.25], ["Se", "4e", 0, 0.9402, 0.25], ["Se", "8f", 0.0587, 0.3107, 0.9495], ["Se", "8f", 0.1989, 0.0599, 0.5505], ["Se", "8f", 0.238, 0.1737, 0.2596]], "relaxed_in": "r²SCAN+rVV10", "starting_structure": "a measured one from the Crystallography Open Database"}, "ground_state": {"method": "r²SCAN+rVV10", "program": "dft", "energy_above_hull_meV_per_atom": 13, "band_gap_eV": 2.06, "magnetic_order": "none"}, "notes_on_the_results": {"notes": ["The gap with spin–orbit coupling is HSE06's, less the 0.09 eV that the coupling takes from the gap in r²SCAN on this structure.", "The remaining notes are on the crystal's structure and ground state.", "The crystal lies 13 meV per atom above another structure of this formula, one built by analogy with a form of KTlSe₂, in space group I4/mcm."]}, "run_times": {"this_property": ["HSE06 single point with band energies (32 atoms, 9 k-points, bands at 5 k-points): 56 s on 32 vCPUs (AMD EPYC).", "r²SCAN single point (32 atoms, 12 k-points): 15 s on 4 vCPUs (AMD EPYC).", "r²SCAN single point (32 atoms, 48 k-points): 14 s on 16 vCPUs (AMD EPYC).", "r²SCAN single point with band energies, 2 runs (32 atoms, 12 k-points): 17 s (bands at 5 k-points) and 41 s (bands at 36 k-points) on 16 vCPUs (AMD EPYC).", "r²SCAN+SOC single point with band energies (32 atoms, 12 k-points, with a search for the band edges over many further k-points): 42 s on 16 vCPUs (AMD EPYC).", "Together these used 61 vCPU-minutes.", "Of these, the runs added for a study of the band edges with spin–orbit coupling (methods run: r²SCAN, r²SCAN+SOC) used 31 vCPU-minutes.", "A calculation may also rest on runs that weren't added for it."]}}